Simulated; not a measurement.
{"formula": "Ba2LaCu3O7", "space_group": "Pmmm", "property": "phonon-limited electrical resistivity", "method": {"name": "An attempt at harmonic phonons and their coupling to the electrons by linear response in r²SCAN, without spin–orbit coupling, and then at the Boltzmann equation, whose result our own script scales to the converged plasma energy", "program": "dft", "known_error": "In our tests it gave 0.35 to 1.6 times the measured resistivities of 37 compounds, and typically 0.85 times."}, "notes": ["The remaining notes are on the crystal's structure and ground state.", "Without a U, r²SCAN can turn an insulating oxide or halide with moments into a metal.", "r²SCAN can give a metal moments that are too large, or that the real one lacks, and can choose the wrong order."], "caution": "Some of these results are doubtful; see the notes after them.", "structure": {"cell": {"a": 3.888, "b": 3.912, "c": 11.781}, "sites": [["Ba", "2q", 0, 0, 0.3214], ["La", "1a", 0, 0, 0], ["Cu", "1h", 0.5, 0.5, 0.5], ["Cu", "2t", 0.5, 0.5, 0.1566], ["O", "1d", 0.5, 0, 0.5], ["O", "2r", 0, 0.5, 0.1347], ["O", "2s", 0.5, 0, 0.1337], ["O", "2t", 0.5, 0.5, 0.3436]], "relaxed_in": "r²SCAN", "starting_structure": "a calculated one from the Materials Project"}, "values": {"resistivity_300K_microohm_cm": null}, "ground_state": {"method": "r²SCAN", "program": "dft", "energy_above_hull_meV_per_atom": 5, "magnetic_order": "antiferromagnetic"}, "notes_on_the_results": {"notes": ["No value is given. The ground state has moments, which a run in PBEsol didn't keep, and this calculation is of the crystal without them.", "The run's numbers follow all the same. They may be far off.", "The DFT code relaxed the crystal again in r²SCAN, where its volume is 0.2% smaller. Linear response gave its harmonic phonons and their coupling to the electrons, on a mesh that stands for a supercell 12 Å wide. The electrons' smearing of 0.4 eV, with which the phonons were calculated, can hide a weak charge-density wave. For the sums over the Fermi surface, the phonons and their coupling were interpolated onto a much denser mesh.", "By the Boltzmann equation, phonons give a perfect crystal 31.0 μΩ cm at 300 K, as the inverse of its mean conductivity. It is 27.5 along a, 17.6 along b and 282 along c.", "Carriers, in r²SCAN: a plasma energy of 3.20 eV, 0.24 states per eV per atom at the Fermi level, and a root mean square speed of 0.48 × 10⁶ m/s. The plasma energy is a root mean square over directions. It is 3.37 along a, 4.29 along b and 0.987 along c.", "Scattering: λ = 0.25, and λ_tr = 0.32 with each collision counted by how much it turns the current. Half of λ_tr comes from phonons under 36.4 meV. The lifetime, by Drude's formula, is 15.4 fs.", "In μΩ cm, the resistivity is 1207 λ_tr over the square of the plasma energy in eV, times 0.84 for how fully 300 K excites the phonons, and times 0.97 for the rest: the current favours the states that scatter least, and the bands change within kT of the Fermi level. With only the temperature and the phonons' excitation changed, as in Ziman's formula, it rises by 0.441% per K at 300 K, and falls to 2.40 μΩ cm at 77 K, where that formula errs high. Half of the resistivity at 77 K comes from phonons under 16.9 meV.", "The mean free path, weighted by the current, is 7.95 nm. A square wire 8 nm wide along b, the best of three directions at right angles, would have 23.9 μΩ cm, if its walls scatter every electron diffusely. Wires in other directions may differ: in our two tests on cubic metals, they gave up to 7% more in NiAl, and about twice as much in ReO₃.", "By Drude's formula, the resistivity is scaled from the plasma energy on the Fermi surface's mesh to the converged one. The mean free path isn't scaled, and its change with the mesh isn't given. With an eighth of the points on the mesh for the Fermi surface, the resistivity comes out 2% higher, and the wire's differs by 1%. The full mesh's density of states is within 3% of the converged one. The phonons' own mesh wasn't refined. The phonons were calculated directly at none of the wavevectors that would double the primitive cell, so an instability there could be missed.", "The remaining notes are on the crystal's structure and ground state.", "Learned potentials relaxed some other structures of this formula and put them higher, and DFT didn't calculate them, so one may still be lower."]}, "run_times": {"this_property": ["r²SCAN single point (13 atoms, 50 k-points): 13 s on 4 vCPUs (Intel Xeon).", "r²SCAN single point (13 atoms, 486 k-points): 29 s on 16 vCPUs (Intel Xeon).", "r²SCAN relaxation (13 atoms, 200 k-points, 5 steps): 18 s on 16 vCPUs (Intel Xeon).", "r²SCAN DFPT electron–phonon coupling with its ground state, Boltzmann resistivity and Eliashberg equations (13 atoms, 243 k-points, 9-point q-mesh, 4,608-point fine k- and q-mesh): 18 min on 60 vCPUs (Intel Xeon).", "Together these used 18 vCPU-hours."]}}